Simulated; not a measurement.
{"title": "GeCl₂(g) + Cl* → GeCl₃*, at a surface Sn atom next to Ge on Cl-covered Ge(001)-2×1", "sort": "insertion in a surface bond", "process": "epitaxy on Ge from the vapour, or its doping, pretreatment or contamination", "equation": "GeCl₂(g) + Cl* → GeCl₃*", "surface": "Cl-covered Ge(001)-2×1: rows of dimers, eight to a cell. Each dangling bond bears Cl. The site is the two atoms of one dimer (Sn and Ge), which each bear Cl. The step takes place at the first of those two atoms. In the equation, * marks a group on the surface.", "molecules": ["dichlorogermylene"], "series": [{"series": "insertion in a surface bond, as the reaction changes (crystal: Ge; face: (001)-2×1; cover of the other sites: Cl; at a surface Sn atom next to Ge)", "what_changes": "the reaction", "here": "GeCl₂(g) + Cl* → GeCl₃*"}, {"series": "insertion in a surface bond, as the site's atoms change (reaction: GeCl₂(g) + Cl* → GeCl₃*; crystal: Ge; face: (001)-2×1; cover of the other sites: Cl)", "what_changes": "the site's atoms", "here": "at a surface Sn atom next to Ge"}], "method": {"slab": "The slab has 7 atomic layers, and was built at the bulk's r²SCAN+rVV10 lattice constants. Its lowest two layers are held, as is the underside's ending of H. The top's reconstruction and cover were chosen, and weren't tested against others. For this record DFT relaxed all but the 64 held atoms of the slab's 160 (SnGe₁₁₁H₃₂Cl₁₆), in a periodic cell of 16.00 by 16.00 Å at 90° (2.56 nm²) that is 27.5 Å high.", "dft": "Plane-wave PAW DFT in our DFT code, with a cutoff of 510 eV (around which the plane waves fade out), the single k-point (0.25, 0.25), Gaussian smearing of 0.02 eV and a dipole correction. Each gas is one molecule in a box, at the same cutoff. Structures were converged on r²SCAN+rVV10's own forces, to 0.03 eV/Å unless a doubt says otherwise, by our optimiser, in which a learned potential only chooses the next point. Each energy is then a single point with a search for lower electronic states, magnetic ones included. The values in HSE06-D3(BJ), rev-vdW-DF2, RPBE and ωB97M-V are such single points on r²SCAN+rVV10's structures, and not those methods' own minima or saddles. RPBE has no dispersion term, so can put a state that dispersion binds, as it does a large adsorbed molecule, far too high.", "search": "Paths were searched with the potential PET-MAD (PET-MAD-S 1.6, learned from r²SCAN without spin), with D3(BJ) added. From 1 choice of reacting atoms it relaxed 112 poses with the bonds half made, tried to climb from 16 of them to saddles, and drove the bonds from 10 other starts, and found 25 paths, repeats included. One of the lowest paths was then tried in DFT. Each saddle has a negative curvature in DFT, and was followed down on both sides. A lower path, or another reaction altogether, may exist. Any barrier between the gas and the path's start wasn't searched for in DFT.", "clusters": "A value “on a cluster” is the slab's in ωB97M-V, plus the named method's less ωB97M-V's on H9Cl3Ge4Sn, which is cut from each structure around the reacting atoms, with H on its 9 cut bonds. A gas is its own cluster. Those runs are our DFT code's, all-electron and scalar-relativistic, with the functionals in x2c-TZVPPall with added diffuse functions, and with no counterpoise correction. CCSD(T) is on restricted Hartree–Fock orbitals, with a frozen core and frozen natural orbitals, in x2c-TZVPPall, and MP2 adds the step to x2c-QZVPPall with diffuse functions, without extrapolating. Whatever the cluster leaves out, such as most of a molecule's binding by dispersion, stays the hybrid's. As a test of the cut, the change from r²SCAN+rVV10 to ωB97M-V in the barrier differs by 0.04 eV between cluster and slab, or 14% of that value.", "zero_point_terms": "They are harmonic, from the vibrations of 8 atoms at and around the reacting bonds, with all the others held. Each is for r²SCAN+rVV10's own states, and needn't suit a method whose value is between others.", "warnings": "The optimiser's points go through the program's interface for dynamics, which can warn of a trajectory's energy whenever the search jumps to an unrelated structure. A real change of electronic state at a given structure shows against its single point, and is then listed as a doubt."}, "known_errors": ["This sort of step hasn't been checked against measurements. Where 17 of our saddles' energies from the gas were set against experiments, mostly for small molecules on silicon and metals, r²SCAN+rVV10 was off by 0.38 eV on average (70% of their mean size), and too low in 16. On the same structures the error was 0.30 eV (55%) in rev-vdW-DF2, 0.28 eV (51%) in RPBE.", "In 94 random steps of this kind, a second search with two to four times the tries found a path more than 0.1 eV lower, or one with no barrier, in 6, where barriers averaged 1.0 eV. Six slower ones hadn't ended, and neither search can find a mechanism that wasn't among its routes.", "On our structures, mostly of non-metals, VASP's single points repeated 133 of r²SCAN+rVV10's barriers to 0.008 eV on average (1% of their mean size), and 159 reaction energies to 0.012 eV (1%). A finer k-mesh moved such values by under 0.01 eV on average (under 1%), and by 0.17 eV at most.", "Energies are electronic ones, extrapolated to no smearing, with no zero-point, thermal or entropy terms and no spin–orbit coupling. They hold for this slab and coverage, and the slab's size wasn't varied for this case."], "reacting_bonds": {"site_and_mechanism": "the Ge atom enters the Sn–Cl bond", "bonds_to_form": ["Ge161–Sn11", "Ge161–Cl159"], "bonds_to_break": ["Sn11–Cl159"]}, "outcome": "One saddle was found on the path.", "values": [{"quantity": "barrier", "definition": "The energy of the saddle less that of the adsorbed complex. The path itself starts 0.10 eV above the latter, and no barrier between those two was calculated.", "eV": {"r²SCAN+rVV10": 0.31, "CCSD(T) on a cluster": 0.44, "HSE06-D3(BJ)": 0.32, "rev-vdW-DF2": 0.42, "RPBE": 0.24, "ωB97M-V": 0.53}, "agreement": "The slab's 4 methods with dispersion span 0.22 eV, or 71% of r²SCAN+rVV10's value.", "zero_point_term_to_add_eV": {"r²SCAN+rVV10": 0.0}}, {"quantity": "saddle's energy from the gas", "definition": "The energy of the saddle less that of the reactants apart. It's negative where the saddle lies below the gas's level.", "eV": {"r²SCAN+rVV10": -0.16, "CCSD(T) on a cluster": 0.05, "HSE06-D3(BJ)": -0.18, "rev-vdW-DF2": 0.01, "RPBE": 0.77, "ωB97M-V": 0.1}, "agreement": "The slab's 4 methods with dispersion disagree on the sign, and span 0.28 eV, or 175% of r²SCAN+rVV10's value. RPBE, without dispersion, has the opposite sign to r²SCAN+rVV10. CCSD(T) on a cluster has the opposite sign to r²SCAN+rVV10.", "zero_point_term_to_add_eV": {"r²SCAN+rVV10": 0.02}}, {"quantity": "reverse barrier", "definition": "The energy of the saddle less that of the path's end.", "eV": {"r²SCAN+rVV10": 0.66, "CCSD(T) on a cluster": 0.85, "HSE06-D3(BJ)": 0.73, "rev-vdW-DF2": 0.47, "RPBE": 0.42, "ωB97M-V": 0.81}, "agreement": "The slab's 4 methods with dispersion span 0.34 eV, or 52% of r²SCAN+rVV10's value.", "zero_point_term_to_add_eV": {"r²SCAN+rVV10": -0.02}}, {"quantity": "largest rise", "definition": "Each method's own largest rise from one state to a later one, between the reactants and the products, among the states that it calculated. In r²SCAN+rVV10 it's from the adsorbed complex to the saddle.", "eV": {"r²SCAN+rVV10": 0.31, "CCSD(T) on a cluster": 0.44, "HSE06-D3(BJ)": 0.32, "rev-vdW-DF2": 0.42, "RPBE": 0.77, "ωB97M-V": 0.53}, "agreement": "The slab's 4 methods with dispersion span 0.22 eV, or 71% of r²SCAN+rVV10's value.", "zero_point_term_to_add_eV": {"r²SCAN+rVV10": 0.0}}, {"quantity": "adsorption energy", "definition": "The energy of the adsorbed complex less that of the reactants apart. It's negative where the gas binds, before it reacts. Only places near the reacting sites were searched.", "eV": {"r²SCAN+rVV10": -0.47, "CCSD(T) on a cluster": -0.39, "HSE06-D3(BJ)": -0.5, "rev-vdW-DF2": -0.41, "RPBE": 0.54, "ωB97M-V": -0.43}, "agreement": "The slab's 4 methods with dispersion agree on the sign, and span 0.09 eV, or 19% of r²SCAN+rVV10's value. RPBE, without dispersion, has the opposite sign to r²SCAN+rVV10.", "zero_point_term_to_add_eV": {"r²SCAN+rVV10": 0.02}}, {"quantity": "reaction energy", "definition": "The energy of the path's end less that of the reactants apart. It's negative where the step releases energy. The product is the minimum in which this path ends, and may not be the lowest.", "eV": {"r²SCAN+rVV10": -0.82, "CCSD(T) on a cluster": -0.8, "HSE06-D3(BJ)": -0.91, "rev-vdW-DF2": -0.46, "RPBE": 0.35, "ωB97M-V": -0.71}, "agreement": "The slab's 4 methods with dispersion agree on the sign, and span 0.45 eV, or 55% of r²SCAN+rVV10's value. RPBE, without dispersion, has the opposite sign to r²SCAN+rVV10.", "zero_point_term_to_add_eV": {"r²SCAN+rVV10": 0.04}}], "rate_constants": {"about": "log₁₀ of rates in s⁻¹ over one saddle at one site, by harmonic transition-state theory. Each takes its method's energies, and r²SCAN+rVV10's quantum vibrations of the atoms that the zero-point terms cover, with those under 50 cm⁻¹ raised to that. The spread is that of the methods with dispersion. It isn't the whole error, since tunnelling, other paths, anharmonic motion and the other atoms' entropy are left out. None is given where a barrier is too low for the theory, or from a molecule that the method binds by under 3kT. They haven't been checked against measurements, and aren't rates of growth or etching.", "tables": [{"of": "From the gas over the saddle. It's for a free site and an ideal gas at 1 Torr, and holds while adsorbed molecules mostly desorb again. None is given where they would mostly fill the site.", "rates": [{"celsius": 300, "log10_per_second": {"r²SCAN+rVV10": 1.4, "CCSD(T) on a cluster": -0.5, "HSE06-D3(BJ)": 1.5, "rev-vdW-DF2": -0.2, "RPBE": -6.9, "ωB97M-V": -0.9}, "spread_in_decades": 2.4}, {"celsius": 400, "log10_per_second": {"r²SCAN+rVV10": 1.3, "CCSD(T) on a cluster": -0.3, "HSE06-D3(BJ)": 1.4, "rev-vdW-DF2": 0.0, "RPBE": -5.7, "ωB97M-V": -0.6}, "spread_in_decades": 2.0}, {"celsius": 500, "log10_per_second": {"r²SCAN+rVV10": 1.3, "CCSD(T) on a cluster": -0.1, "HSE06-D3(BJ)": 1.4, "rev-vdW-DF2": 0.1, "RPBE": -4.8, "ωB97M-V": -0.4}, "spread_in_decades": 1.8}]}, {"of": "From the adsorbed complex over the saddle. The molecule can desorb instead, so this doesn't rank gases by how readily they react.", "rates": [{"celsius": 300, "log10_per_second": {"r²SCAN+rVV10": 9.8, "CCSD(T) on a cluster": 8.6, "HSE06-D3(BJ)": 9.6, "rev-vdW-DF2": 8.8, "RPBE": null, "ωB97M-V": 7.8}, "spread_in_decades": 2.0}, {"celsius": 400, "log10_per_second": {"r²SCAN+rVV10": 10.2, "CCSD(T) on a cluster": 9.2, "HSE06-D3(BJ)": 10.0, "rev-vdW-DF2": 9.3, "RPBE": null, "ωB97M-V": 8.5}, "spread_in_decades": 1.7}, {"celsius": 500, "log10_per_second": {"r²SCAN+rVV10": 10.5, "CCSD(T) on a cluster": 9.6, "HSE06-D3(BJ)": 10.4, "rev-vdW-DF2": 9.7, "RPBE": null, "ωB97M-V": 9.0}, "spread_in_decades": 1.5}]}, {"of": "Backwards from the path's end over the saddle.", "rates": [{"celsius": 300, "log10_per_second": {"r²SCAN+rVV10": 7.4, "CCSD(T) on a cluster": 5.6, "HSE06-D3(BJ)": 6.7, "rev-vdW-DF2": 9.0, "RPBE": 9.4, "ωB97M-V": 6.0}, "spread_in_decades": 3.4}, {"celsius": 400, "log10_per_second": {"r²SCAN+rVV10": 8.2, "CCSD(T) on a cluster": 6.7, "HSE06-D3(BJ)": 7.6, "rev-vdW-DF2": 9.6, "RPBE": 10.0, "ωB97M-V": 7.0}, "spread_in_decades": 2.9}, {"celsius": 500, "log10_per_second": {"r²SCAN+rVV10": 8.8, "CCSD(T) on a cluster": 7.6, "HSE06-D3(BJ)": 8.3, "rev-vdW-DF2": 10.0, "RPBE": 10.4, "ωB97M-V": 7.8}, "spread_in_decades": 2.4}]}]}, "states": {"about": "All of these are r²SCAN+rVV10's, unless a key names another method. An atom's number is its place in the cell, and a bonded neighbour is any atom within about 1.3 times the sum of the covalent radii, which at a saddle can be a mere contact. Energies count from the surface before the step, with any arriving gas far away. An imaginary wavenumber is from DFT's curvature along a direction that the optimiser's model gave, so its size is a lower limit. Bader's charges are left out where their basins were doubtful, and on a slab with covalent bonds between like atoms, where their signs can mislead. Löwdin's are on another scale, and are too positive by the electrons that their orbitals miss, as their mean shows. A slab's gap and edges are those of the whole thin slab at its k-points, surface states and underside included, so they aren't the material's own. Those points omit Γ, so they can overstate even the slab's gap, and serve only to compare states. Where a molecule has no bound empty level, its LUMO is a state of its box. The dipole is the whole cell's, and is positive where its positive end is on top.", "in_order": [{"state": "the surface before the step", "is": "a minimum", "lengths_Å": {"Sn11–Cl159": 2.33}, "bonded_neighbours_Å": {"Sn11": "Cl159 2.33, Ge23 2.62, Ge27 2.62, Ge12 2.69", "Cl159": "Sn11 2.33"}, "loewdin_charges_e": {"Sn11": 0.58, "Cl159": -0.26, "mean of all atoms": 0.03}, "gap_eV": {"r²SCAN+rVV10": 1.75, "HSE06-D3(BJ)": 2.15}, "band_edges_from_the_vacuum_eV": {"r²SCAN+rVV10": {"highest_filled": -6.61, "lowest_empty": -4.86}, "HSE06-D3(BJ)": {"highest_filled": -6.87, "lowest_empty": -4.72}}, "dipole_e_Å": -2.07}, {"state": "the arriving gas", "is": "a molecule of GeCl₂", "bonded_neighbours_Å": {"Ge161": "Cl162 2.18, Cl163 2.18"}, "loewdin_charges_e": {"Ge161": 0.61, "mean of all atoms": 0.05}, "homo_lumo_gap_eV": {"r²SCAN+rVV10": 3.62, "HSE06-D3(BJ)": 4.37}}, {"state": "the adsorbed complex", "is": "a minimum off the path, the lowest that was found with the gas whole, which may lie at another site", "energy_eV": -0.47, "lengths_Å": {"Ge161–Cl159": 2.55, "Cl162–Sn11": 2.9}, "bonded_neighbours_Å": {"Sn11": "Cl159 2.46, Cl162 2.90, Ge27 2.63, Ge23 2.65, Ge12 2.70", "Cl159": "Sn11 2.46, Ge161 2.55", "Ge161": "Cl163 2.19, Cl162 2.34, Cl159 2.55", "Cl162": "Ge161 2.34, Sn11 2.90"}, "loewdin_charges_e": {"Sn11": 0.57, "Cl159": -0.18, "Ge161": 0.57, "Cl162": -0.27, "mean of all atoms": 0.03}, "gap_eV": {"r²SCAN+rVV10": 1.68, "HSE06-D3(BJ)": 2.08}, "dipole_e_Å": -1.81, "other_bonds_since_the_reactants": "Sn11–Cl162 formed"}, {"state": "the path's start", "is": "a minimum", "energy_eV": -0.36, "lengths_Å": {"Ge161–Sn11": 3.66, "Ge161–Cl159": 2.84, "Sn11–Cl159": 2.37}}, {"state": "the saddle", "is": "a saddle", "energy_eV": -0.16, "lengths_Å": {"Ge161–Sn11": 2.77, "Ge161–Cl159": 2.43, "Sn11–Cl159": 2.66}, "angles_deg": {"Cl159–Sn11–Ge161": 53, "Sn11–Cl159–Ge161": 66}, "imaginary_wavenumber_per_cm": 76, "bonded_neighbours_Å": {"Sn11": "Ge27 2.62, Ge23 2.63, Ge12 2.71, Ge161 2.77, Cl159 2.66", "Cl159": "Ge161 2.43, Sn11 2.66", "Ge161": "Cl162 2.15, Cl163 2.16, Cl159 2.43, Sn11 2.77"}, "loewdin_charges_e": {"Sn11": 0.44, "Cl159": -0.25, "Ge161": 0.62, "mean of all atoms": 0.03}, "gap_eV": {"r²SCAN+rVV10": 1.54, "HSE06-D3(BJ)": 1.93}, "dipole_e_Å": -2.14}, {"state": "the path's end", "is": "a minimum", "energy_eV": -0.82, "lengths_Å": {"Ge161–Sn11": 2.63, "Ge161–Cl159": 2.15, "Sn11–Cl159": 3.8}, "bonded_neighbours_Å": {"Sn11": "Ge27 2.62, Ge23 2.63, Ge161 2.63, Ge12 2.69", "Cl159": "Ge161 2.15", "Ge161": "Cl162 2.13, Cl163 2.14, Cl159 2.15, Sn11 2.63"}, "loewdin_charges_e": {"Sn11": 0.24, "Cl159": -0.21, "Ge161": 0.77, "mean of all atoms": 0.03}, "gap_eV": {"r²SCAN+rVV10": 1.75, "HSE06-D3(BJ)": 2.15}, "dipole_e_Å": -2.07}]}, "structures": {"about": "Positions in Å of the reacting groups and the atoms that hold them, with the vacuum along +z. The slab is periodic in its plane, so two bonded atoms may be printed a cell apart. The minima and saddles are r²SCAN+rVV10's.", "the path's start": "Sn11 8.74 7.99 15.53; Ge12 11.45 7.99 15.38; Ge23 8.07 5.93 14.07; Ge27 8.07 10.07 14.07; Cl159 7.53 8.01 17.57; Ge161 9.82 9.11 18.85; Cl162 8.71 9.98 20.52; Cl163 10.28 7.11 19.66", "the saddle": "Sn11 8.73 8.04 15.59; Ge12 11.42 7.99 15.36; Ge23 8.08 5.97 14.10; Ge27 8.05 10.08 14.08; Cl159 6.81 7.35 17.30; Ge161 8.79 8.30 18.34; Cl162 7.89 9.51 19.88; Cl163 9.54 6.56 19.38", "the path's end": "Sn11 8.72 8.05 15.62; Ge12 11.40 8.01 15.39; Ge23 8.07 5.96 14.17; Ge27 8.06 10.07 14.08; Cl159 6.26 6.18 17.83; Ge161 7.83 7.63 18.06; Cl162 7.01 9.23 19.20; Cl163 9.39 6.74 19.21"}, "run_times": ["relaxations with the learned potential PET-MAD and D3(BJ) (160 atoms): 30 s on 8 vCPUs (AMD EPYC).", "search for the step's paths with the learned potential PET-MAD and D3(BJ) (163 atoms): 3,579 s on 16 vCPUs (AMD EPYC).", "r²SCAN+rVV10 relaxation in our DFT code, with the learned potential PET-MAD choosing the steps, 2 runs (160 to 163 atoms): 192 to 433 s each on 16 vCPUs (AMD EPYC).", "r²SCAN+rVV10 single point in our DFT code, with a search for lower electronic states, 5 runs (160 to 163 atoms): 322 to 671 s each on 16 vCPUs (AMD EPYC, Intel Xeon, Intel Xeon 6975P-C).", "r²SCAN+rVV10 relaxation of a molecule in our DFT code, with the learned potential PET-MAD choosing the steps (3 atoms): 22 s on 8 vCPUs (Intel Xeon).", "r²SCAN+rVV10 single point of a molecule in our DFT code, with a search for lower electronic states (3 atoms): 21 s on 8 vCPUs (AMD EPYC).", "r²SCAN+rVV10 search for saddles and their ends in our DFT code, with the learned potential PET-MAD choosing the steps (163 atoms): 2,401 s on 16 vCPUs (Intel Xeon).", "rev-vdW-DF2 single point of a molecule in our DFT code, with a search for lower electronic states (3 atoms): 19 s on 8 vCPUs (AMD EPYC).", "RPBE single point of a molecule in our DFT code, with a search for lower electronic states (3 atoms): 12 s on 8 vCPUs (AMD EPYC).", "HSE06-D3(BJ) single point of a molecule in our DFT code, with a search for lower electronic states (3 atoms): 21 s on 8 vCPUs (AMD EPYC).", "ωB97M-V single point of a molecule in our DFT code, with a search for lower electronic states (3 atoms): 47 s on 8 vCPUs (AMD EPYC).", "rev-vdW-DF2 single point in our DFT code, with a search for lower electronic states (160 atoms): 291 s on 16 vCPUs (Intel Xeon 6975P-C).", "RPBE single point in our DFT code, with a search for lower electronic states (160 atoms): 544 s on 16 vCPUs (Intel Xeon).", "HSE06-D3(BJ) single point in our DFT code, with a search for lower electronic states (160 atoms): 42 s on one H100.", "ωB97M-V single point in our DFT code, with a search for lower electronic states (160 atoms): 130 s on one H100.", "rev-vdW-DF2 single points on 3 structures in our DFT code, with a search for lower electronic states (163 atoms): 736 s on 16 vCPUs (AMD EPYC).", "RPBE single points on 3 structures in our DFT code, with a search for lower electronic states (163 atoms): 1,110 s on 16 vCPUs (Intel Xeon).", "HSE06-D3(BJ) single points on 3 structures in our DFT code, with a search for lower electronic states (163 atoms): 127 s on one H100.", "ωB97M-V single points on 3 structures in our DFT code, with a search for lower electronic states (163 atoms): 411 s on one H100.", "r²SCAN+rVV10 force constants by finite differences in our DFT code, 4 runs (160 to 163 atoms): 1,646 to 4,339 s each on 16 vCPUs (AMD EPYC, Intel Xeon).", "r²SCAN+rVV10 force constants by finite differences in our DFT code (3 atoms): 50 s on 8 vCPUs (AMD EPYC).", "single points of a molecule or a capped cluster in HSE06-D3(BJ), ωB97M-V, r²SCAN+rVV10, in a triple-zeta basis, in our DFT code, 5 runs (3 to 17 atoms): 7 to 62 s each on 8 vCPUs (AMD EPYC, Intel Xeon).", "CCSD(T) of a molecule or a capped cluster in a triple-zeta basis, with MP2 in a quadruple-zeta one, in our DFT code (14 atoms): 151 s on 16 vCPUs (Intel Xeon).", "CCSD(T) of a molecule or a capped cluster in a triple-zeta basis, with MP2 in a quadruple-zeta one, in our DFT code (3 atoms): 14 s on 8 vCPUs (AMD EPYC 9755).", "CCSD(T) of a molecule or a capped cluster in a triple-zeta basis, with MP2 in a quadruple-zeta one, in our DFT code, 3 runs (17 atoms): 61 to 179 s each on 32 vCPUs (AMD EPYC, Intel Xeon)."]}